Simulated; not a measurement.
{"formula": "LiBa2GaSe4", "space_group": "P2_1/m", "property": "relaxed structure and formation energy", "method": {"name": "r²SCAN+rVV10", "program": "dft"}, "notes": ["A learned potential took the relaxation's first steps, and DFT finished it. No distortion of lower symmetry was looked for, except any that an order of spins or orbitals brings, so the crystal may be unstable against one.", "The hull is built from a list of measured and predicted phases of these elements, in the same method. Most of those were relaxed by a learned potential and then loosely by DFT, which in a few left the potential's cell as it was.", "A label such as Ba1 counts that element's sites, in the structure's order.", "The formation energy is relative to bcc Li, bcc Ba, α-Ga and trigonal Se.", "Our list of phases has no other structure of this formula, so none was compared.", "The gap in r²SCAN+rVV10 is typically 20 to 30% too narrow, by our tests."], "structure": {"cell": {"a": 7.503, "b": 7.267, "c": 8.558, "beta": 106.6}, "sites": [["Li", "2e", 0.2278, 0.25, 0.3061], ["Ba", "2e", 0.7499, 0.25, 0.4384], ["Ba", "2e", 0.7615, 0.25, 0.9396], ["Ga", "2e", 0.2274, 0.25, 0.8059], ["Se", "2e", 0.4044, 0.25, 0.0892], ["Se", "2e", 0.4079, 0.25, 0.6122], ["Se", "4f", 0.0111, -0.0003, 0.7479]], "relaxed_in": "r²SCAN+rVV10", "before_relaxation": {"source": "a guess, made by putting other elements into another crystal's structure, and relaxing or resizing it with learned potentials", "space_group": "P2_1/m", "cell": {"a": 7.541, "b": 7.316, "c": 8.578, "beta": 106.48}, "sites": [["Li", "2e", 0.2264, 0.25, 0.3076], ["Ba", "2e", 0.7488, 0.25, 0.4381], ["Ba", "2e", 0.7626, 0.25, 0.9407], ["Ga", "2e", 0.2278, 0.25, 0.8058], ["Se", "2e", 0.4026, 0.25, 0.0886], ["Se", "2e", 0.4088, 0.25, 0.6132], ["Se", "4f", 0.0119, 0.0007, 0.7473]]}}, "values": {"formation_energy_eV_per_atom": -1.726, "energy_above_hull_meV_per_atom": 5, "cohesive_energy_eV_per_atom": 4.22, "band_gap_eV": 2.14, "gap_is_direct": false, "least_direct_gap_eV": 2.34, "density_g_per_cm3": 4.95, "volume_Å3_per_atom": 27.95, "magnetic_order": "none", "dimensions_of_bonding": 3, "is_polar": false, "nearest_neighbours_Å": {"Ga–Se": 2.39, "Li–Se": 2.5, "Ba–Se": 3.26}, "neighbours": {"Li": "4 Se (2 at 2.50, 1 at 2.57 and 1 at 2.58 Å) [LiSe₄ tetrahedron, angles 93 to 120°]", "Ba1": "8 Se (6 at 3.27 to 3.35 and 2 at 3.81 Å) and 1 Li at 3.75 Å", "Ba2": "8 Se (6 at 3.26 to 3.36 and 2 at 3.83 Å) and 1 Ga at 3.84 Å", "Ga": "4 Se (2 at 2.39, 1 at 2.41 and 1 at 2.42 Å) [GaSe₄ tetrahedron, angles 99 to 116°]", "Se1 and Se2": "1 Ga at 2.41 to 2.42 Å, 1 Li at 2.57 to 2.58 Å and 4 Ba (2 at 3.26 to 3.35 and 2 at 3.81 to 3.83 Å)", "Se3": "1 Ga at 2.39 Å, 1 Li at 2.50 Å and 4 Ba at 3.27 to 3.36 Å"}, "lowest_mixture_of_other_formulas": [{"formula": "Ba5Ga2Se8", "space_group": "Cmce", "share_of_atoms": 0.625, "formation_energy_eV_per_atom": -1.884, "structure_is_from": "the Materials Project"}, {"formula": "Li2Se", "space_group": "Fm-3m", "share_of_atoms": 0.188, "formation_energy_eV_per_atom": -1.42, "structure_is_from": "the Materials Project"}, {"formula": "Ba2Ga2Se5", "space_group": "Pbca", "share_of_atoms": 0.188, "formation_energy_eV_per_atom": -1.531, "structure_is_by_analogy": true}], "energy_above_that_mixture_meV_per_atom": 5}, "notes_on_the_results": {"notes": ["Through its 4 Se, Li shares edges with 7 Ba, and corners with 2 Ba and 4 Ga. Through its 8 Se, Ba1 shares faces with 2 Ba, edges with 4 Li, 6 Ba and 3 Ga, and corners with 6 Ba and 2 Ga. Through its 8 Se, Ba2 shares faces with 2 Ba, edges with 3 Li, 6 Ba and 4 Ga, and corners with 2 Li and 6 Ba. Through its 4 Se, Ga shares edges with 7 Ba, and corners with 4 Li and 2 Ba.", "The relaxed crystal is itself among the listed phases, one built by analogy with a form of LiBa₂GaS₄.", "No moments survive from a start with parallel spins.", "The band gap is indirect, from Γ to the zone-boundary point k = (0.5, 0, 0). The least direct gap lies at the zone-boundary point k = (0.5, 0, 0). Here k is in the reciprocal axes of the conventional cell."], "on_the_method": {"known_error": "On compounds with a large volume per atom in our tests, it missed measured formation enthalpies by 0.06 eV per atom and volumes by 1.7% on average. Its competing phases and elements may have used any of our builds. Put on one zero, their energies agreed within 0.13 meV per atom in nine of ten, but about one magnetic run in fifty ended in another state."}}, "run_times": {"relaxation_and_ground_state": ["The learned potential PET-MAD, first guess at the structure, which DFT may not use (16 atoms): 14 s on 4 vCPUs (Intel Xeon).", "r²SCAN+rVV10 single point, 2 runs (16 atoms): 8 s (24 k-points, spin-polarised) and 13 s (90 k-points) on 16 vCPUs (Intel Xeon).", "r²SCAN+rVV10 relaxation (16 atoms, 24 k-points, 5 steps): 9 s on 16 vCPUs (Intel Xeon).", "r²SCAN+rVV10 single point with band energies, 2 runs (16 atoms, 24 k-points): 10 s (bands at 29 k-points) and 14 s (bands at 74 k-points) on 16 vCPUs (Intel Xeon).", "Together these used 15 vCPU-minutes."]}}